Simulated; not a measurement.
{"formula": "Sr3Ga8Ti3O20", "space_group": "P-1", "property": "surface energy and band edges", "of": {"face": "(0 1 0)", "termination": "half a plane of SrGa2O2, with O at 0.80 Å beneath it as cut"}, "method": {"name": "r²SCAN+U (U = 1.4 eV on Ti) on a slab", "program": "dft"}, "notes": ["The cut leaves half of one plane on each side, and a face that ends in a whole plane can have very different values.", "In the slab's middle, the orbitals that have a U started from the crystal's own filling. Near its faces they went on from a thinner slab's, which had started from that too. The free atoms were slightly shaken. The outer ions' other fillings weren't searched, and one may lie lower.", "The slab is bare and stoichiometric. A learned potential (PET-OMat) chose its cut and starting positions, from which r²SCAN+U relaxed it, with its middle held.", "The remaining notes are on the crystal's structure and ground state.", "The crystal's structure is within 0.1 Å of space group C2/m.", "r²SCAN+U can choose the wrong magnetic order, or give one to a crystal that really has none.", "A U can give moments to a compound with one d electron that really has none, as it does the metal SrVO₃, and VO₂, whose ions really pair.", "With a U, an order of the d orbitals can distort a crystal far more than it really does."], "caution": "Some of these results are doubtful; see the notes after them.", "structure": {"cell": {"a": 5.132, "b": 9.773, "c": 9.831, "alpha": 73.65, "beta": 75.32, "gamma": 75.4}, "sites": [["Sr", "1a", 0, 0, 0], ["Sr", "2i", 0.2877, 0.7211, 0.7243], ["Ga", "2i", 0.1679, 0.5766, 0.1409], ["Ga", "2i", 0.1693, 0.1404, 0.5759], ["Ga", "2i", 0.3437, 0.0118, 0.2788], ["Ga", "2i", 0.3481, 0.2786, 0.0101], ["Ti", "1g", 0, 0.5, 0.5], ["Ti", "2i", 0.4932, 0.3651, 0.6353], ["O", "2i", 0.01, 0.7164, 0.997], ["O", "2i", 0.0144, 0.9956, 0.7155], ["O", "2i", 0.0954, 0.6943, 0.4563], ["O", "2i", 0.0985, 0.4612, 0.6951], ["O", "2i", 0.3543, 0.1245, 0.3956], ["O", "2i", 0.3554, 0.3958, 0.1235], ["O", "2i", 0.3893, 0.4371, 0.4297], ["O", "2i", 0.4211, 0.67, 0.1654], ["O", "2i", 0.4307, 0.1658, 0.6644], ["O", "2i", 0.4969, 0.9062, 0.9045]], "relaxed_in": "r²SCAN+U (U = 1.4 eV on Ti)", "starting_structure": "a calculated one from the Materials Project", "slab": {"atoms": 204, "thickness_A": 27.6, "surface_cell": {"a": 9.83, "b": 10.26, "gamma": 104.7}}}, "values": {"surface_energy_J_per_m2": null, "ionisation_energy_eV": null, "electron_affinity_eV": null}, "ground_state": {"method": "r²SCAN+U", "program": "dft", "energy_above_hull_meV_per_atom": 48, "magnetic_order": "antiferromagnetic", "kind_of_order_is_decided_in_this_method": false}, "notes_on_the_results": {"notes": ["Those differ slightly, which adds to the error of any difference between the runs, and can by itself fail a check.", "The slab, or the cell that it's set against, may not have kept the crystal's state of spins and orbitals. So its figures are unreliable, and none is given as a value.", "The cut breaks 8.2 Ga–O (1.85 Å) and 6.1 Sr–O (2.51 to 2.79 Å) bonds per nm², for the two new faces together.", "The remaining notes are on the crystal's structure and ground state.", "The crystal's relaxation began in space group C2/m with 34 atoms in the primitive cell, and didn't keep that symmetry.", "Against the structure on which the magnetic orders were first compared, the lowest one's relaxation strains the crystal by up to 1.2% and shifts atoms by up to 0.11 Å."], "on_the_method": {"known_error": "None applies, since it gives no value."}}, "run_times": {"this_property": ["The learned potential PET-OMat, first guess at the structure, which DFT may not use (68 atoms): 18 s on 4 vCPUs (AMD EPYC).", "The learned potential PET-OMat, screening and relaxations of candidate slabs, 6 runs: from 9 s (at most 96 atoms) to 10 min (at most 200 atoms, 6 faces) on 16 vCPUs (AMD EPYC), summing to 22 min.", "r²SCAN+U single point, 2 runs (204 atoms, 9 k-points, spin-polarised, cell with vacuum): 2.0 to 2.3 h each on 32 vCPUs (Intel Xeon).", "r²SCAN+U single point, 18 runs (spin-polarised): from 65 s (68 atoms, 36 k-points) to 79 min (204 atoms, 9 k-points, cell with vacuum) on 16 vCPUs, summing to 6.5 h.", "r²SCAN+U single point, 8 runs (spin-polarised, cell with vacuum): from 26 min (136 atoms, 36 k-points) to 2.4 h (204 atoms, 36 k-points) on 32 vCPUs, summing to 10 h.", "r²SCAN+U relaxation in a fixed cell, 9 runs (spin-polarised): from 9.5 min (68 atoms, 36 k-points, 16 steps) to 88 min (136 atoms, 9 k-points, cell with vacuum, 11 steps) on 16 vCPUs, summing to 6.0 h.", "r²SCAN+U relaxation in a fixed cell, 4 runs (spin-polarised, cell with vacuum): from 12 min (136 atoms, 16 k-points, 2 steps) to 62 min (204 atoms, 9 k-points, 10 steps) on 32 vCPUs, summing to 2.5 h.", "r²SCAN+U single point with band energies, 4 runs (spin-polarised): from 39 s (68 atoms, 12 k-points, bands at 1 k-point) to 46 min (204 atoms, 9 k-points, bands at 14 k-points, cell with vacuum) on 16 vCPUs, summing to 81 min.", "r²SCAN+U single point, with its SCF unconverged, 3 runs (204 atoms, 9 k-points, spin-polarised, cell with vacuum): 2.2 to 5.0 h each on 32 vCPUs (Intel Xeon), summing to 9.5 h.", "r²SCAN+U single point, out of memory, 2 runs (204 atoms, 9 k-points, spin-polarised, cell with vacuum): 43 s each on 32 vCPUs (Intel Xeon).", "r²SCAN+U single point, unfinished (204 atoms, 30 k-points, spin-polarised, cell with vacuum): 2.1 h on 32 vCPUs (Intel Xeon).", "HSE06 single point with band energies (68 atoms, 8 k-points, bands at 3 k-points, spin-polarised): 2.9 min on 32 vCPUs (AMD EPYC).", "Together these used 1153 vCPU-hours.", "These runs were for 9 cuts of its faces together."]}}